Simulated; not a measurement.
{"formula": "Cu2GeS3", "space_group": "Cc", "property": "relaxed structure and ground state", "method": {"name": "BEEF-vdW", "program": "VASP 6.6.1", "in_general": "The crystal is relaxed with density functional theory in VASP, a plane-wave PAW code, using BEEF-vdW, a nonlocal van der Waals functional that was trained on molecules, solids and surfaces, with spin. DFT starts from a learned potential's guess (PET-MAD or PET-OMat) where that lies near the starting structure, and from the starting structure too where the guess goes far. A few collinear magnetic orders are tried wherever a moment survives, and the relaxation keeps the starting symmetry unless such an order lowers it. All this is at 0 K, for perfectly ordered crystals, without zero-point energy, spin–orbit coupling or a Hubbard U. VASP gives the energies, forces and stresses, and our own optimiser moves the atoms and the cell, with the stress corrected for the finite cutoff."}, "values": {"volume_Å3_per_atom": 19.38, "density_g_per_cm3": 4.23, "formation_energy_eV_per_atom": -0.324, "band_gap_eV": 0.12, "least_direct_gap_eV": 0.15, "magnetic_order": "none"}, "structure": {"cell": {"a": 6.543, "b": 11.423, "c": 6.58, "beta": 108.98}, "sites": [["Cu", "4a", 0, 0.0843, 0], ["Cu", "4a", 0.0095, 0.2512, 0.4996], ["Ge", "4a", 0.023, 0.4128, 0.0181], ["S", "4a", 0.3837, 0.082, 0.1335], ["S", "4a", 0.3859, 0.2464, 0.6268], ["S", "4a", 0.386, 0.4152, 0.1249]], "relaxed_in": "BEEF-vdW", "starting_structure": "a calculated one from the Materials Project", "before_relaxation": {"space_group": "Cc", "cell": {"a": 6.418, "b": 11.203, "c": 6.44, "beta": 109.07}, "sites": [["Cu", "4a", 0, 0.085, 0], ["Cu", "4a", 0.0053, 0.2519, 0.5002], ["Ge", "4a", 0.0206, 0.4126, 0.0192], ["S", "4a", 0.3801, 0.0823, 0.1335], ["S", "4a", 0.3818, 0.2471, 0.6272], ["S", "4a", 0.3846, 0.4156, 0.1247]]}}, "notes_on_the_results": {"notes": ["Relaxed Cu₂GeS₃: space group Cc, 12 atoms in the primitive cell, 19.38 Å³ per atom, 4.23 g/cm³", "Neighbours: Cu1 has 4 S at 2.31 to 2.37 Å [CuS₄ tetrahedron, angles 106 to 113°]. Cu2 has 4 S (2 at 2.32, 1 at 2.33 and 1 at 2.36 Å) [CuS₄ tetrahedron]. Ge has 4 S (2 at 2.25, 1 at 2.37 and 1 at 2.40 Å) [GeS₄ tetrahedron, angles 105 to 114°]. S1 has 2 Cu at 2.36 and 2.37 Å and 2 Ge at 2.37 and 2.40 Å. S2 has 1 Ge at 2.25 Å and 3 Cu (2 at 2.32 and 1 at 2.33 Å). S3 has 1 Ge at 2.25 Å and 3 Cu (1 at 2.31, 1 at 2.32 and 1 at 2.33 Å). The shortest Cu–Ge distance is 3.66 Å, Cu–Cu 3.72 Å and Ge–Ge 3.85 Å.", "Formation energy: −0.324 eV per atom, from fcc Cu (space group Fm-3m), Ge (space group Fd-3m) and orthorhombic S₈ (space group Fddd).", "Magnetism: no moments survive from a start with parallel spins.", "Band gap (BEEF-vdW): 0.12 eV, indirect, from a point near k = (0.07, 0.08, −0.01) to Γ. At their nearest, the two edges' k-points lie 0.08 Å⁻¹ apart. The least direct gap is 0.15 eV, at a point near k = (0.02, 0, 0). Here k is in the reciprocal axes of the conventional cell."]}, "run_times": {"this_calculation": ["VASP, BEEF-vdW single point, 3 runs (12 atoms): from 47 s (3×3×3 k-mesh, spin-polarised, light settings) to 2.9 min (128 k-points) on 16 vCPUs (AMD EPYC), summing to 5.2 min.", "The learned potential PET-OMat, finite-difference Hessian to precondition DFT's relaxation (12 atoms): 8 s on 4 vCPUs (AMD EPYC).", "VASP, BEEF-vdW relaxation (12 atoms, 36 k-points, 3 steps): 2.1 min on 16 vCPUs (AMD EPYC).", "VASP, BEEF-vdW single point with band energies (12 atoms, 96 k-points, bands at 212 k-points): 6.8 min on 16 vCPUs (AMD EPYC).", "Together these used 3.8 vCPU-hours."]}}